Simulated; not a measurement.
{"formula": "CaAuGa3", "space_group": "Cmcm", "property": "optical response and colour of a metal", "method": {"name": "r²SCAN", "program": "dft", "known_error": "In our tests on 21 metals, its reflectance near 633 nm missed the measured one by 4 percentage points in the median, but by 19 to 28 in copper, TiN and AuAl₂, and in an earlier test by 38 in VN."}, "notes": ["The spectrum is that of independent particles, without local fields or spin–orbit coupling. The free electrons' damping isn't calculated, but taken as 0.1 eV. The transitions between bands are smeared by 0.1 eV, and their lifetimes, which would smooth peaks and dips, are left out.", "A reflectance is a flat surface's at normal incidence, and the colour is that of its mirror reflection in daylight. They and ε are means over polarisations. The film is free-standing and has that mean ε, and the sunlight is AM1.5G. The sphere is far smaller than the wavelength, and a value for a range is a mean over photon energy. The dip is the lowest clear local minimum from 390 to 750 nm, and its place is only rough.", "r²SCAN puts the filled d bands of Au too high, so any transitions from them begin too low, in a true metal by some tenths of an eV.", "The lowest plasmon is taken as the first energy at which ε₁ rises through zero with an ε₂ under 2, or under 5 if that zero is sharp. The strongest peak of energy loss can lie far higher. Over 8 eV ε₁ often grazes zero, so the plasmon can be many eV wide, and another zero could have counted. Its energy hasn't been tested against measurement."], "structure": {"cell": {"a": 5.936, "b": 11.287, "c": 5.907}, "sites": [["Ca", "4c", 0, 0.2497, 0.25], ["Au", "4c", 0, 0.8615, 0.25], ["Ga", "4c", 0, 0.639, 0.25], ["Ga", "8e", 0.2532, 0, 0]], "relaxed_in": "r²SCAN", "starting_structure": "a guess, made by putting other elements into another crystal's structure, and relaxing or resizing it with learned potentials"}, "values": {"unscreened_plasma_energy_of_free_electrons_eV": 5.73, "least_unscreened_plasma_energy_over_polarisations_eV": 5.39, "polarisation_of_plasmon_and_onset": "none, as they are those of the mean ε", "lowest_plasmon_eV": 12.75, "interband_onset_eV": null, "reflectance_percent": {"450 nm": 53, "550 nm": 56, "633 nm": 56, "650 nm": 57}, "permittivity_at_633_nm": {"ε1": -4.0, "ε2": 15}, "dip_in_reflectance": {"wavelength_nm": 430, "reflectance_percent": 53}, "interband_ε2": {"0.5 eV": 61, "0.75 eV": 43, "1 eV": 29, "1.25 eV": 21, "1.5 eV": 21, "2 eV": 15, "3 eV": 15, "5 eV": 5.4}, "plasmonic_quality_−ε1/ε2_at_633_nm": 0.26, "colour_CIELAB": {"L*": 80, "a*": -2, "b*": 2, "C*": 3}, "sunlight_absorbed_by_an_opaque_piece_percent": 35, "daylight_through_a_10_nm_film_percent": 26, "width_of_hyperbolic_range_eV": 0.0, "absorption_of_a_small_sphere_in_water_um2_per_um3": {"400 to 700 nm": 16, "700 to 1350 nm": 5.7}, "mean_interband_ε2_from_800_to_2500_nm": 33}, "ground_state": {"method": "r²SCAN", "program": "dft", "energy_above_hull_meV_per_atom": 0, "magnetic_order": "none"}, "notes_on_the_results": {"notes": ["The free electrons' plasma energy is 5.73 eV (5.8 along a, 5.4 along b and 6.0 along c). With the transitions between bands, the lowest plasmon lies at 12.75 eV, where the mean ε₁ rises through zero and ε₂, with the free electrons' part, is 0.61.", "The mean ε₂ of the transitions between bands is already over 1 at 0.3 eV, the lowest energy that is looked at, so no onset is given. A clear window, in which it stays under 1 just above the plasmon, is looked for only where the plasmon lies under 5 eV.", "At 633 nm, by axis, ε is −9.2 + 16i along a, 5.9 + 13i along b and −8.6 + 17i along c. Depending on the polarisation, it reflects 64% along a, 41% along b and 63% along c, a contrast of 23 points.", "The absorption of a small sphere of it in water has no strong, clear peak between 0.5 and 5 eV, but rises to 98 μm² per μm³ by 5 eV. The sphere's plasmon needs ε₁ near −3.5 and a small ε₂.", "From 1.75 eV to 2.84 eV, ε₁ is negative for one polarisation and positive for another. But to count as hyperbolic it has to be larger in size than ε₂ in both, and no such range is 0.05 eV wide. Within that stretch it comes nearest at 2.00 eV, where ε is −8.4 + 16i along a, 6.7 + 14i along b and −7.7 + 17i along c."]}, "run_times": {"this_property": ["r²SCAN single point with independent-particle optics (10 atoms, 288 k-points, 138 bands, k·p interpolation between the k-points): 1.7 min on 4 vCPUs (AMD EPYC)."]}}